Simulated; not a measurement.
{"formula": "HgS", "space_group": "P3_221", "property": "point defect", "of": {"defect": "Dy on Hg's site"}, "method": {"name": "HSE06 supercell at one k-point, with the atoms relaxed from where r²SCAN+rVV10 left them after a search in PBEsol, and corrected for its size, with r²SCAN+rVV10's changes of energy in a larger supercell of 144 atoms, with the 4f electrons of Dy held in the core, as many as Dy³⁺ has", "program": "VASP 6.6.1, with our DFT code for the band gap and the permittivities, and pydefect 0.10.1 for the correction", "known_error": "This sort of defect wasn't checked systematically, but donors' levels deeper than 0.1 eV were 0.3 eV from measured ones on average, and anion vacancies' 0.5 eV; any level at which the 4f shell of Dy gains or loses an electron is missing, and so is any charge that needs one; those tests had no larger supercell and no relaxation in the hybrid."}, "notes": ["Charges from +1 to −1 were calculated, in a supercell of 54 atoms whose images lie 12.0 Å apart. There, at one mean-value k-point, away from Γ, VASP relaxed nine defect structures with PBEsol, and then, with r²SCAN+rVV10, the best at each charge that the defect held. A relaxation stops, often at its first step in the second functional, once it is predicted to gain under 4 meV more in the first or 8 meV in the second, and that gain is counted. One that runs out of steps may have up to 50 meV left. The size correction (after Kumagai and Oba) uses a static permittivity of 15 to 21 by axis.", "This Dy has its usual valence at a charge of +1, so at −1 the last electrons may be trapped on the host's atoms beside it. Only the nearest neighbours are listed, so longer bonds may be left out.", "The remaining notes are on the crystal's structure and ground state.", "The gap in r²SCAN+rVV10 is typically 20 to 30% too narrow, by our tests."], "values": {"host_band_gap_eV": 2.3, "stable_charges": [1, -1], "transition_levels": [{"charges": "+1/-1", "above_valence_band_eV": 2.15, "below_conduction_band_eV": 0.15}]}, "structure": {"cell": {"a": 4.161, "c": 9.534}, "sites": [["Hg", "3a", 0.2768, 0, "2/3"], ["S", "3b", 0.5076, 0, "1/6"]], "relaxed_in": "r²SCAN+rVV10", "starting_structure": "a measured one from the Crystallography Open Database"}, "ground_state": {"method": "r²SCAN+rVV10", "program": "our DFT code", "energy_above_hull_meV_per_atom": 0, "magnetic_order": "none"}, "notes_on_the_results": {"notes": ["VASP then relaxed the perfect cell and two of the defect's structures in HSE06, on the same lattice but without dispersion forces. The perfect cell's atoms moved by up to 0.03 Å, which gained 0.07 eV, and the defect's structures were given the same moves beforehand. The valence-band top is the perfect cell's highest level, moved by r²SCAN's step from its k-point to the true top. The gap of 2.30 eV is HSE06's by our DFT code on r²SCAN's structure, plus the 0.09 eV by which relaxing widened it at the cell's k-point. These values leave out spin–orbit coupling, which narrows the ground state's gap by 0.02 eV.", "With r²SCAN+rVV10, VASP also relaxed the states that are stable or nearly so in a larger supercell, of 144 atoms whose images lie 15.7 Å apart, and corrected them likewise. That changed their energies by +0.08 eV at +1 and +0.08 eV at −1. HSE06 wasn't run in that cell, and its energies at those charges are given the same changes.", "As the Fermi level rises through the gap, the defect's charge goes from +1 to −1. (+1/−1) lies 2.15 eV above the valence-band top and 0.15 eV below the conduction-band bottom. It takes more than one electron at once (negative U), and there the charge 0 lies 0.12 eV higher by a hydrogen-like estimate.", "Counting from the valence-band top, the study from r²SCAN+rVV10's energies, in HSE06's gap of 2.21 eV on r²SCAN's structure, has (+1/−1) at 2.01 eV.", "At a charge of +1, it has 6 S at 2.60 to 2.88 Å, where Hg had 2 S at 2.37 Å, and lies 0.4 Å off the site. At a charge of −1, it has 5 S at 2.62 to 2.81 Å, where Hg had 2 S at 2.37 Å, and lies 0.4 Å off the site, and one S atom has moved 0.8 Å towards the defect's site.", "The defect's own relaxation in HSE06 gained 0.01 eV at +1 and 0.04 eV at −1.", "The 4f electrons of Dy are held in the core, so any band edge, level or trapping that they would bring is left out. At a charge of −1 the extra electrons spread widely from each of the search's usual starting structures that settled in PBEsol, whose conduction band lies too low. So three distorted starting structures were relaxed again at a k-point where that band lies 0.53 eV higher. The lowest structure that kept those electrons localised was relaxed in r²SCAN+rVV10 at the usual k-point, and kept them there too."]}, "run_times": {"this_property": ["Our DFT code, r²SCAN single point, 2 runs (6 atoms): 6 s (72 k-points) and 11 s (300 k-points) on 4 vCPUs (AMD EPYC).", "Our DFT code, r²SCAN single point with band energies, 4 runs (6 atoms): from 6 s (72 k-points, bands at 12 k-points) to 11 s (72 k-points, bands at 69 k-points) on 4 vCPUs (AMD EPYC), summing to 30 s.", "Our DFT code, HSE06 single point with band energies (6 atoms, 72 k-points, bands at 2 k-points): 20 s on 16 vCPUs (AMD EPYC).", "Our DFT code, r²SCAN DFPT Γ-point phonons, permittivity and Born charges with their ground state (6 atoms, 144 k-points, further k-points of its own for the field's response): 19 s on 16 vCPUs (AMD EPYC).", "pydefect, finite-size charge corrections, 13 runs: 2 to 4 s each on 4 vCPUs, summing to 31 s.", "Its runs, timed or not, include those on the perfect crystal, and the semilocal search for the defect's structures."]}}